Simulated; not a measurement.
{"formula": "Y5AlSi5", "space_group": "Cmcm", "property": "relaxed structure and formation energy", "method": {"name": "r²SCAN", "program": "dft", "known_error": "On alloys and other crystals with few anions or none in our tests, it missed measured formation enthalpies by 0.05 eV per atom and volumes by 1.5% on average. Its competing phases and elements may have used any of our builds. Put on one zero, their energies agreed within 0.13 meV per atom in nine of ten, but about one magnetic run in fifty ended in another state."}, "notes": ["A learned potential took the relaxation's first steps, and DFT finished it. No distortion of lower symmetry was looked for, except any that an order of spins or orbitals brings, so the crystal may be unstable against one.", "The hull is built from a list of measured and predicted phases of these elements, in the same method. Most of those were relaxed by a learned potential and then loosely by DFT, which in a few left the potential's cell as it was.", "In our tests the cohesive energies of 22 transition metals missed by 0.4 eV per atom on average, and a compound carries its elements' errors in proportion.", "The states at the Fermi level are averaged over about 0.1 eV.", "A label such as Y1 counts that element's sites, in the structure's order.", "The formation energy is relative to hcp Y (ferromagnetic in r²SCAN, unlike the real metal; the moments lower that metal by about 40 meV per Y atom), fcc Al and diamond Si.", "Our list of phases has no other structure of this formula, so none was compared."], "structure": {"cell": {"a": 4.181, "b": 10.517, "c": 21.137}, "sites": [["Y", "4c", 0, 0.2915, 0.25], ["Y", "8f", 0, 0.0075, 0.157], ["Y", "8f", 0, 0.2951, 0.0645], ["Al", "4a", 0, 0, 0], ["Si", "4c", 0, 0.5742, 0.25], ["Si", "8f", 0, 0.2761, 0.6584], ["Si", "8f", 0, 0.4131, 0.5653]], "relaxed_in": "r²SCAN", "before_relaxation": {"source": "a guess, made by putting other elements into another crystal's structure, and relaxing or resizing it with learned potentials", "space_group": "Cmcm", "cell": {"a": 4.207, "b": 10.509, "c": 21.015}, "sites": [["Y", "4c", 0, 0.2873, 0.25], ["Y", "8f", 0, 0.0036, 0.1566], ["Y", "8f", 0, 0.2907, 0.0646], ["Al", "4a", 0, 0, 0], ["Si", "4c", 0, 0.5713, 0.25], ["Si", "8f", 0, 0.2786, 0.6588], ["Si", "8f", 0, 0.4158, 0.565]]}}, "values": {"formation_energy_eV_per_atom": -0.839, "energy_above_hull_meV_per_atom": 5, "cohesive_energy_eV_per_atom": 5.16, "band_gap_eV": 0.0, "states_at_fermi_level_per_eV_per_atom": 0.48, "unenhanced_sommerfeld_coefficient_mJ_per_K2_per_mol_of_atoms": 1.12, "density_g_per_cm3": 4.37, "volume_Å3_per_atom": 21.12, "magnetic_order": "none", "dimensions_of_bonding": 3, "is_polar": false, "nearest_neighbours_Å": {"Si–Si": 2.44, "Al–Si": 2.67, "Y–Si": 2.94}, "neighbours": {"Y1": "7 Si (4 at 2.94, 1 at 2.97 and 2 at 3.10 Å) and 6 Y (2 at 3.58 and 4 at 3.66 Å)", "Y2": "7 Si at 2.95 to 3.09 Å, 1 Al at 3.32 Å and 6 Y at 3.58 to 3.66 Å", "Y3": "6 Si at 2.98 to 3.07 Å, 3 Al (2 at 3.30 and 1 at 3.39 Å) and 5 Y (2 at 3.56, 1 at 3.60 and 2 at 3.63 Å)", "Al": "4 Si at 2.67 Å and 8 Y (4 at 3.30, 2 at 3.32 and 2 at 3.39 Å)", "Si1 and Si2": "2 Si at 2.44 to 2.50 Å (102 to 105° apart) and 7 Y at 2.94 to 3.10 Å", "Si3": "1 Si at 2.44 Å, 2 Al at 2.67 Å and 6 Y at 2.97 to 3.07 Å"}, "lowest_mixture_of_other_formulas": [{"formula": "Y3AlSi3", "space_group": "Cmcm", "share_of_atoms": 0.636, "formation_energy_eV_per_atom": -0.811, "structure_is_by_analogy": true}, {"formula": "YSi", "space_group": "Cmcm", "share_of_atoms": 0.364, "formation_energy_eV_per_atom": -0.9, "structure_is_from": "the Materials Project"}], "energy_above_that_mixture_meV_per_atom": 5}, "notes_on_the_results": {"notes": ["The relaxed crystal is itself among the listed phases, one built by analogy with a form of Y₅Co₅Ga.", "No lower state came from starting with parallel or opposed spins."]}, "run_times": {"relaxation_and_ground_state": ["The learned potential PET-MAD, first guess at the structure, which DFT may not use (22 atoms): 11 s on 4 vCPUs (Intel Xeon).", "r²SCAN single point, 2 runs (22 atoms): 22 s (80 k-points, light settings) and 32 s (24 k-points, spin-polarised) on 4 vCPUs (AMD EPYC).", "r²SCAN single point, 10 runs: from 13 s to 30 s (both of those: 22 atoms, 80 k-points, spin-polarised, light settings) on 16 vCPUs (AMD EPYC), summing to 3.0 min.", "r²SCAN relaxation (22 atoms, 80 k-points, 5 steps): 18 s on 16 vCPUs (AMD EPYC).", "r²SCAN single point with band energies (22 atoms, 96 k-points, bands at 130 k-points): 22 s on 16 vCPUs (AMD EPYC).", "Together these used 64 vCPU-minutes."]}}